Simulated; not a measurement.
{"material": "amorphous LuPrO₃ on monolayer WS₂", "family": "amorphous insulators on monolayer channels", "design": {"channel": "WS2", "host": "Lu", "guest": "Pr", "share": 0.5, "nitrogen": 0}, "what": "one cell of amorphous LuPrO₃", "formula": "Lu19Pr19O57", "method": "Quenched from the melt with the learned potential PET-MAD, which also gave the vibrations, and relaxed with its cell in r²SCAN (our DFT code). The gap with vibrations is from one snapshot, so its difference from the gap at rest is noisy. A gap is at Γ. It passes over one filled level for every 20 anions, and up to as many empty ones that are spread over fewer than ten atoms. The optical permittivity is from r²SCAN in VASP.", "check_against_measurements": {"summary": "This method failed its check, against 20 barriers for holes by photoemission on MoS₂ and WS₂ of one or more layers. A change of insulator was 1.31 eV off (root mean square), where 0.5 was allowed and predicting no change gives 1.28. The values were 1.0 eV off, and the worst, one each of TiO₂ and ZnO, 2.5 eV. Three changes of channel on silica were 0.95 eV off, against 0.57. Six conduction edges by internal photoemission were from 0.4 eV too low to 1.4 eV too high. These figures are from before hydrogen was tethered to the anions in the melt. The channel's gap, which the barrier for electrons subtracts, is unchecked, as are the density, the permittivity and the bonds.", "properties": {}}, "known_limit": "Where our DFT code holds a lanthanide's 4f shell in the core, it uses pslibrary's PAW files with an added f projector. That projector was set by agreement with VASP, so a repeat in VASP isn't wholly independent.", "caveats": ["The learned potential treated Pr as La. DFT has Pr with its 4f shell in the core, so the edges leave out any 4f levels.", "By our own rule, a cell is partly crystallised if its cations' strongest Bragg peak is over half a perfect crystal's. Glassy ones have 0.15 to 0.4 of it, and some lie between.", "The hybrid's gaps of these glasses can miss those of real films by about 2 eV either way. Silica's is 9.9 eV against a measured 8.9 (Afanas'ev and Stesmans, 2000)."], "quench_ps": 13.8, "partly_crystallised": false, "density_g_cm3": 7.856, "optical_permittivity_zz": 4.008, "gap_ev": {"r2scan": 3.485, "hse06": 4.543, "dielectric_dependent_pbe0": 5.275, "dielectric_dependent_pbe0_with_vibrations": 5.152}, "cations": {"Lu": {"anions_around": 5.947, "median_bond_angstrom": 2.218}, "Pr": {"anions_around": 6.474, "median_bond_angstrom": 2.44}}, "largest_force_left_ev_angstrom": 0.037, "structure_from_learned_potential": {"lattice_angstrom": [[11.383, 0.0, 0.0], [0.0, 11.383, 0.0], [0.0, 0.0, 11.383]], "sites_fractional": [["O", 0.8391, 0.6152, 0.885], ["Lu", 0.2533, 0.3837, 0.0928], ["Pr", 0.045, 0.5643, 0.9202], ["O", 0.0959, 0.5054, 0.1196], ["Pr", 0.5176, 0.1676, 0.018], ["Pr", 0.8559, 0.1796, 0.9367], ["O", 0.47, 0.9429, 0.7994], ["O", 0.7097, 0.7967, 0.6494], ["Lu", 0.1848, 0.6569, 0.6437], ["O", 0.2114, 0.9889, 0.8393], ["Lu", 0.4158, 0.5696, 0.9021], ["Pr", 0.2188, 0.0845, 0.043], ["Pr", 0.3401, 0.0536, 0.6476], ["O", 0.0621, 0.8014, 0.2674], ["O", 0.649, 0.1601, 0.8535], ["Lu", 0.6136, 0.6659, 0.1744], ["O", 0.9865, 0.3733, 0.8967], ["Lu", 0.6276, 0.2863, 0.7132], ["Pr", 0.6576, 0.5805, 0.7178], ["O", 0.9664, 0.196, 0.739], ["O", 0.0702, 0.6886, 0.4978], ["O", 0.8003, 0.7436, 0.4144], ["O", 0.7875, 0.612, 0.1482], ["O", 0.4173, 0.9869, 0.0822], ["Lu", 0.5435, 0.1568, 0.4511], ["O", 0.1285, 0.3347, 0.3728], ["Pr", 0.2041, 0.685, 0.1616], ["Pr", 0.9033, 0.7496, 0.6042], ["Lu", 0.4966, 0.379, 0.2538], ["O", 0.6158, 0.4211, 0.5799], ["O", 0.0666, 0.7633, 0.7564], ["Pr", 0.9884, 0.9913, 0.198], ["O", 0.2049, 0.0264, 0.2532], ["Lu", 0.9073, 0.6923, 0.2754], ["Lu", 0.0002, 0.3673, 0.2229], ["O", 0.5326, 0.941, 0.5571], ["Lu", 0.4081, 0.956, 0.2761], ["O", 0.9526, 0.5201, 0.3414], ["O", 0.1328, 0.2472, 0.1485], ["Lu", 0.7407, 0.2125, 0.2239], ["O", 0.0067, 0.9702, 0.5492], ["O", 0.9307, 0.3557, 0.5437], ["O", 0.483, 0.1912, 0.635], ["O", 0.2448, 0.2352, 0.6457], ["Pr", 0.8331, 0.7997, 0.9656], ["Pr", 0.7378, 0.4604, 0.0094], ["O", 0.2474, 0.4786, 0.9273], ["O", 0.3552, 0.0665, 0.4301], ["O", 0.6418, 0.8226, 0.0549], ["O", 0.314, 0.7883, 0.3128], ["O", 0.5202, 0.6742, 0.5519], ["Pr", 0.3984, 0.6214, 0.391], ["O", 0.0878, 0.4944, 0.6989], ["Pr", 0.7581, 0.4491, 0.4315], ["Lu", 0.6313, 0.803, 0.4737], ["O", 0.3411, 0.5089, 0.2146], ["O", 0.836, 0.5587, 0.6176], ["O", 0.7125, 0.1557, 0.5822], ["O", 0.825, 0.05, 0.3078], ["O", 0.0085, 0.0503, 0.0008], ["O", 0.0795, 0.7547, 0.0074], ["O", 0.536, 0.7085, 0.832], ["O", 0.7209, 0.0831, 0.0788], ["Lu", 0.2051, 0.8075, 0.8792], ["Pr", 0.1657, 0.3076, 0.8108], ["O", 0.6359, 0.2943, 0.3561], ["Lu", 0.6922, 0.9456, 0.2037], ["Lu", 0.2601, 0.2094, 0.3254], ["Lu", 0.0706, 0.472, 0.481], ["O", 0.7501, 0.3894, 0.8085], ["Lu", 0.9129, 0.4071, 0.7176], ["O", 0.8396, 0.951, 0.8216], ["O", 0.3726, 0.2517, 0.1769], ["O", 0.6104, 0.3155, 0.1129], ["Pr", 0.6632, 0.996, 0.7168], ["O", 0.4913, 0.4401, 0.7834], ["O", 0.5786, 0.5445, 0.3165], ["Pr", 0.3897, 0.3821, 0.5989], ["O", 0.3115, 0.6846, 0.7777], ["O", 0.5524, 0.5575, 0.0382], ["O", 0.4093, 0.3054, 0.4119], ["Pr", 0.0224, 0.0021, 0.7541], ["O", 0.3371, 0.7427, 0.0079], ["O", 0.282, 0.8291, 0.5911], ["Lu", 0.4844, 0.8483, 0.9629], ["O", 0.854, 0.8494, 0.1621], ["O", 0.3039, 0.2365, 0.9479], ["Lu", 0.4465, 0.79, 0.6813], ["O", 0.5622, 0.8175, 0.2931], ["O", 0.2649, 0.5321, 0.5203], ["Pr", 0.1605, 0.8777, 0.4317], ["O", 0.8714, 0.2849, 0.3356], ["O", 0.8549, 0.309, 0.1007], ["Pr", 0.8997, 0.1604, 0.4951], ["O", 0.567, 0.0673, 0.2829]]}, "structure_after_r2scan": {"lattice_angstrom": [[11.419, 0.026, -0.019], [0.026, 11.157, 0.102], [-0.019, 0.102, 11.472]], "sites_fractional": [["O", 0.8414, 0.6189, 0.8893], ["Lu", 0.2544, 0.3854, 0.0931], ["Pr", 0.0465, 0.5675, 0.9153], ["O", 0.0967, 0.5114, 0.1169], ["Pr", 0.5182, 0.1693, 0.0203], ["Pr", 0.8537, 0.1792, 0.9351], ["O", 0.4639, 0.9429, 0.7969], ["O", 0.7098, 0.7983, 0.6486], ["Lu", 0.1844, 0.6564, 0.641], ["O", 0.2073, 0.9984, 0.8359], ["Lu", 0.4179, 0.5646, 0.8994], ["Pr", 0.2208, 0.0833, 0.0427], ["Pr", 0.336, 0.0546, 0.6488], ["O", 0.0639, 0.8047, 0.2654], ["O", 0.6471, 0.1584, 0.8572], ["Lu", 0.6152, 0.6613, 0.1733], ["O", 0.9846, 0.3722, 0.8984], ["Lu", 0.623, 0.2907, 0.7192], ["Pr", 0.661, 0.5832, 0.7138], ["O", 0.9648, 0.198, 0.7429], ["O", 0.0714, 0.6932, 0.4957], ["O", 0.7994, 0.7468, 0.4139], ["O", 0.7887, 0.6055, 0.155], ["O", 0.4164, 0.9873, 0.0809], ["Lu", 0.5464, 0.1505, 0.4572], ["O", 0.1268, 0.3286, 0.3722], ["Pr", 0.203, 0.6891, 0.1577], ["Pr", 0.9048, 0.7522, 0.5996], ["Lu", 0.4987, 0.3749, 0.2561], ["O", 0.6204, 0.4232, 0.5808], ["O", 0.0637, 0.7625, 0.7547], ["Pr", 0.9888, 0.9946, 0.1963], ["O", 0.2026, 0.0234, 0.248], ["Lu", 0.9092, 0.6949, 0.2785], ["Lu", 0.0008, 0.3692, 0.2208], ["O", 0.5327, 0.9464, 0.5533], ["Lu", 0.408, 0.9538, 0.2738], ["O", 0.9578, 0.5203, 0.3423], ["O", 0.1334, 0.248, 0.1469], ["Lu", 0.7426, 0.214, 0.2245], ["O", 0.0086, 0.9762, 0.5483], ["O", 0.9302, 0.3529, 0.5439], ["O", 0.4852, 0.1884, 0.6381], ["O", 0.2445, 0.2427, 0.6487], ["Pr", 0.8388, 0.8058, 0.9681], ["Pr", 0.743, 0.4625, 0.0092], ["O", 0.2459, 0.4774, 0.9248], ["O", 0.3388, 0.0548, 0.433], ["O", 0.644, 0.823, 0.0537], ["O", 0.312, 0.786, 0.3122], ["O", 0.5195, 0.6731, 0.5522], ["Pr", 0.4009, 0.6202, 0.3874], ["O", 0.0888, 0.4919, 0.7022], ["Pr", 0.7596, 0.45, 0.4316], ["Lu", 0.6298, 0.8043, 0.4738], ["O", 0.3411, 0.5118, 0.2145], ["O", 0.8389, 0.56, 0.6164], ["O", 0.7134, 0.15, 0.5852], ["O", 0.8276, 0.0488, 0.3104], ["O", 0.0083, 0.0512, 0.001], ["O", 0.08, 0.7625, 0.0014], ["O", 0.5349, 0.7071, 0.8298], ["O", 0.7182, 0.0823, 0.0821], ["Lu", 0.2072, 0.8103, 0.8728], ["Pr", 0.1656, 0.306, 0.8169], ["O", 0.639, 0.2902, 0.3608], ["Lu", 0.6936, 0.9423, 0.2057], ["Lu", 0.2594, 0.2061, 0.3254], ["Lu", 0.0713, 0.466, 0.4812], ["O", 0.7498, 0.393, 0.8111], ["Lu", 0.9135, 0.4028, 0.7179], ["O", 0.8365, 0.9564, 0.8231], ["O", 0.3733, 0.248, 0.1791], ["O", 0.6112, 0.3181, 0.1154], ["Pr", 0.6572, 0.9966, 0.7185], ["O", 0.4912, 0.4357, 0.7807], ["O", 0.5805, 0.5408, 0.3187], ["Pr", 0.3891, 0.3806, 0.5964], ["O", 0.3109, 0.6802, 0.7755], ["O", 0.5531, 0.5571, 0.0366], ["O", 0.4097, 0.299, 0.413], ["Pr", 0.0191, 0.0024, 0.7523], ["O", 0.336, 0.7442, 0.0041], ["O", 0.2769, 0.8374, 0.5985], ["Lu", 0.4861, 0.8463, 0.9609], ["O", 0.8552, 0.849, 0.1626], ["O", 0.311, 0.2375, 0.9511], ["Lu", 0.4433, 0.7879, 0.6797], ["O", 0.5575, 0.8109, 0.2923], ["O", 0.2658, 0.5322, 0.5179], ["Pr", 0.1642, 0.8835, 0.4294], ["O", 0.872, 0.2889, 0.3336], ["O", 0.8567, 0.3087, 0.0993], ["Pr", 0.8936, 0.1564, 0.4928], ["O", 0.5657, 0.0612, 0.2904]]}, "run_times": ["r²SCAN and HSE06 on the channel in our DFT code, 2 runs (3 to 12 atoms): 22 to 28 s each on 16 vCPUs (AMD EPYC, Intel Xeon).", "melt, quench and vibrations of the glass with PET-MAD, 6 runs (95 atoms): 1,451 to 1,990 s each on 4 vCPUs (AMD EPYC).", "r²SCAN relaxation of the glass in our DFT code, 6 runs (95 atoms): 149 to 1,392 s each on 16 vCPUs (AMD EPYC, Intel Xeon).", "levels of the glass in our DFT code, once with HSE06 and twice with dielectric-dependent PBE0, 6 runs (95 atoms): 384 to 648 s each on 16 vCPUs (AMD EPYC).", "melt and quench of the film with PET-MAD, 16 runs (117 atoms): 1,520 to 2,003 s each on 4 vCPUs (AMD EPYC).", "relaxation of the sheet on the film with PET-MAD and D3, 16 runs (153 atoms): 268 to 1,030 s each on 4 vCPUs (AMD EPYC, Intel Xeon).", "r²SCAN+rVV10 relaxation of the stack in our DFT code, 15 runs (153 atoms): 112 to 202 s each on 16 vCPUs (AMD EPYC).", "r²SCAN+rVV10 relaxation of the stack in our DFT code, with no result as it stopped with an error, 2 runs: 18 s each on 16 vCPUs (AMD EPYC)."]}